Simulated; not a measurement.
{"formula": "Rb2NbSCl5", "space_group": "I4mm", "property": "band gap", "method": {"name": "HSE06, without phonons or spin–orbit coupling, but for the values that name the coupling", "program": "dft", "known_error": "We have no test on such crystals, and in our tests on other compounds of early transition metals HSE06 was usually wider than the measured gap, mostly an edge of absorption, by 0.4 to 1.0 eV."}, "notes": ["Coordinates of k are in the reciprocal axes of the conventional cell."], "structure": {"cell": {"a": 6.968, "c": 10.118}, "sites": [["Rb", "4b", 0, 0.5, 0], ["Nb", "2a", 0, 0, 0.2277], ["S", "2a", 0, 0, 0.011], ["Cl", "2a", 0, 0, 0.4854], ["Cl", "8c", 0.2433, 0.2433, 0.2533]], "relaxed_in": "r²SCAN+rVV10", "starting_structure": "a calculated one from the Alexandria database"}, "values": {"band_gap_eV": 2.89, "gap_type": "indirect, but nearly direct", "valence_top_at": "Γ", "conduction_bottom_at": "zone-boundary point k = (0, 0, 1)", "least_direct_gap_eV": 2.9, "least_direct_gap_at": "Γ", "band_gap_with_spin_orbit_eV": 2.87}, "ground_state": {"method": "r²SCAN+rVV10", "program": "dft", "energy_above_hull_meV_per_atom": 0, "band_gap_eV": 2.05, "magnetic_order": "none"}, "notes_on_the_results": {"notes": ["The gap with spin–orbit coupling is HSE06's, less the 0.02 eV that the coupling takes from the gap in r²SCAN on this structure."]}, "run_times": {"this_property": ["HSE06 single point with band energies (9 atoms, 75 k-points, bands at 5 k-points): 35 s on 16 vCPUs (Intel Xeon).", "r²SCAN single point, 2 runs (9 atoms): 11 s (75 k-points) and 22 s (200 k-points) on 4 vCPUs (Intel Xeon).", "r²SCAN single point with band energies, 2 runs (9 atoms, 75 k-points): 14 s (bands at 11 k-points) and 25 s (bands at 42 k-points) on 4 vCPUs (Intel Xeon).", "r²SCAN+SOC single point with band energies (9 atoms, 75 k-points, with a search for the band edges over many further k-points): 27 s on 16 vCPUs (Intel Xeon).", "Together these used 21 vCPU-minutes.", "Of these, the runs added for a study of the band edges with spin–orbit coupling (methods run: r²SCAN, r²SCAN+SOC) used 12 vCPU-minutes.", "A calculation may also rest on runs that weren't added for it."]}}